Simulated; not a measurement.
{"formula": "Ir", "space_group": "Fm-3m", "property": "plasma frequency and Fermi velocity", "method": {"name": "r²SCAN", "program": "The DFT code and BoltzTraP2 26.3.1", "known_error": "In our tests on 28 metals, its plasma frequencies missed the measured ones by 13% in the median and were mostly too high, most of all in the magnets Fe and FeSn, at 1.7 and 2.6 times the measured."}, "notes": ["BoltzTraP2 interpolated the bands from 413 irreducible k-points. The sums over the Fermi surface are at 300 K, without spin–orbit coupling. The plasma frequency is Drude's, unscreened. All electrons are taken to have one mean free path λ, which isn't calculated. Correlations that make electrons heavier are left out."], "caution": "The crystal's structure or ground state is in some doubt; see the notes after the results.", "structure": {"cell": {"a": 3.844}, "sites": [["Ir", "4a", 0, 0, 0]], "relaxed_in": "r²SCAN", "starting_structure": "a measured one from the Crystallography Open Database"}, "values": {"plasma_frequency_eV": 10.85, "rms_fermi_velocity_1e5_m_per_s": 8.64, "resistivity_times_mean_free_path_1e-16_ohm_m2": 3.73}, "measured": ["Measured on Ir (Fm-3m): product of resistivity and mean free path 3.8 10⁻¹⁶ Ω m² (film, 295 K, by Fuchs' model, Fuchs-Sondheimer fit of resistivity against thickness)."], "ground_state": {"method": "r²SCAN", "program": "dft", "energy_above_hull_meV_per_atom": 0, "magnetic_order": "none"}, "notes_on_the_results": {"notes": ["The remaining notes are on the crystal's structure and ground state.", "Learned potentials relaxed some other structures of this formula and put them higher, and DFT didn't calculate them, so one may still be lower."]}, "run_times": {"this_property": ["r²SCAN single point with band energies, 3 runs (1 atom, 14×14×14 k-mesh): from 1 s (bands at 165 k-points) to 2 s (bands at 320 k-points) on 4 vCPUs (AMD EPYC), summing to 4 s.", "BoltzTraP2, band interpolation and Boltzmann transport, 2 runs (1 atom, 4 bands): 12 s (413 irreducible k-points) and 13 s (165 irreducible k-points) on 4 vCPUs (Intel Xeon).", "Together these used 1.9 vCPU-minutes."]}}